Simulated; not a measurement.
{"formula": "Ta4WIr5", "space_group": "P4/mmm", "property": "plasma frequency and Fermi velocity", "method": {"name": "r²SCAN", "program": "The DFT code and BoltzTraP2 26.3.1", "known_error": "In our tests on 28 metals, its plasma frequencies missed the measured ones by 13% in the median and were mostly too high, most of all in the magnets Fe and FeSn, at 1.7 and 2.6 times the measured."}, "notes": ["BoltzTraP2 interpolated the bands from 364 irreducible k-points. The sums over the Fermi surface are at 300 K, without spin–orbit coupling. The plasma frequency is Drude's, unscreened. All electrons are taken to have one mean free path λ, which isn't calculated. Correlations that make electrons heavier are left out."], "values": {"plasma_frequency_eV": 7.09, "rms_fermi_velocity_1e5_m_per_s": 6.75, "resistivity_times_mean_free_path_1e-16_ohm_m2": 7.05, "lowest_plasma_frequency_eV": 6.04, "highest_plasma_frequency_eV": 7.57, "resistivity_times_mean_free_path_along_best_axis_1e-16_ohm_m2": 5.99, "resistivity_times_mean_free_path_along_worst_axis_1e-16_ohm_m2": 10.9}, "structure": {"cell": {"a": 2.841, "c": 19.36}, "sites": [["Ta", "2g", 0, 0, 0.1998], ["Ta", "2g", 0, 0, 0.3998], ["W", "1a", 0, 0, 0], ["Ir", "1d", 0.5, 0.5, 0.5], ["Ir", "2h", 0.5, 0.5, 0.0967], ["Ir", "2h", 0.5, 0.5, 0.2999]], "relaxed_in": "r²SCAN", "starting_structure": "a calculated one from the Alexandria database"}, "ground_state": {"method": "r²SCAN", "program": "dft", "energy_above_hull_meV_per_atom": 39, "magnetic_order": "none"}, "notes_on_the_results": {"notes": ["The plasma frequency is 7.57 eV in the ab plane and 6.04 along c, with a root mean square of 7.09. On their own k-mesh, these sums have 0.66 states per eV and atom at the Fermi level.", "The resistivity times λ is 5.99 × 10⁻¹⁶ Ω m² in the ab plane and 10.9 along c, with a harmonic mean of 7.05."]}, "run_times": {"this_property": ["r²SCAN single point with band energies (10 atoms, 288 k-points, bands at 70 k-points): 35 s on 4 vCPUs (AMD EPYC).", "r²SCAN single point with band energies, 4 runs (10 atoms, 288 k-points): from 11 s (bands at 320 k-points) to 17 s (bands at 155 k-points) on 16 vCPUs, summing to 57 s.", "BoltzTraP2, band interpolation and Boltzmann transport, 3 runs (10 atoms): from 14 s (14 bands, 70 irreducible k-points) to 21 s (15 bands, 364 irreducible k-points) on 4 vCPUs (AMD EPYC), summing to 54 s.", "Together these used 21 vCPU-minutes."]}}